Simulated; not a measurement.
{"formula": "CaCu2P4", "space_group": "Fddd", "property": "electric field gradients and quadrupole couplings", "method": {"name": "r²SCAN", "program": "dft", "known_error": "In our tests on 74 crystals, 83 quadrupole couplings of various elements lay typically 10% from the measured ones, and within 25% four times in five, though small ones can be far off."}, "notes": ["The gradients are for atoms at rest. Vzz is the tensor's principal value of largest size. A coupling is the size of eQVzz/h, for the isotope's tabulated quadrupole moment Q (Stone, IAEA, INDC(NDS)-0833, 2021)."], "caution": "Some of these results are doubtful; see the notes after them.", "structure": {"origin_choice": 2, "cell": {"a": 5.248, "b": 9.541, "c": 19.56}, "sites": [["Ca", "8a", 0.125, 0.125, 0.125], ["Cu", "16g", 0.125, 0.125, 0.4984], ["P", "32h", 0.0499, 0.3066, 0.5737]], "relaxed_in": "r²SCAN", "starting_structure": "a guess, made by putting other elements into another crystal's structure, and relaxing or resizing it with learned potentials"}, "values": {"sites": {"Ca": {"Vzz_1e21_V_per_m2": 2.96, "asymmetry": 0.56, "isotope": "43Ca", "quadrupole_coupling_size_MHz": 2.92, "highest_NQR_line_MHz": 0.605}, "Cu": {"Vzz_1e21_V_per_m2": 1.87, "asymmetry": 0.75, "Vzz_axis": "at 40° to its shortest bond (to P)", "isotope": "63Cu", "quadrupole_coupling_size_MHz": 9.94, "highest_NQR_line_MHz": 5.41}, "P": {"Vzz_1e21_V_per_m2": -9.59, "asymmetry": 0.79}}}, "ground_state": {"method": "r²SCAN", "program": "dft", "energy_above_hull_meV_per_atom": 35, "magnetic_order": "none"}, "notes_on_the_results": {"notes": ["By Löwdin's projections, Cu's d orbitals hold 9.73 electrons, and dxy + dx²−y² − (dxz + dyz)/2 − dz² is −0.01, with z along the axis of Vzz. These counts move charge from anions to cations, so they compare only between sites with like neighbours, and to about 0.03 electron. A positive imbalance makes Vzz more positive, but uneven p orbitals, which aren't counted, often outweigh it.", "At Ca and P, a coarser mesh of k-points may change the gradient by up to a quarter, or by 0.04 × 10²¹ V/m² where it is small."]}, "run_times": {"this_property": ["r²SCAN single point with electric field gradients, 2 runs (14 atoms): 11 s (384 k-points) and 15 s (768 k-points) on 16 vCPUs (AMD EPYC).", "r²SCAN single point (14 atoms, 384 k-points): 15 s on 16 vCPUs (AMD EPYC).", "Together these used 11 vCPU-minutes."]}}